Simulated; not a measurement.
{"formula": "CsCuBeS2", "space_group": "Cmme", "property": "electric field gradients and quadrupole couplings", "method": {"name": "r²SCAN", "program": "dft", "known_error": "In our tests on 74 crystals, 83 quadrupole couplings of various elements lay typically 10% from the measured ones, and within 25% four times in five, though small ones can be far off."}, "notes": ["The gradients are for atoms at rest. Vzz is the tensor's principal value of largest size. A coupling is the size of eQVzz/h, for the isotope's tabulated quadrupole moment Q (Stone, IAEA, INDC(NDS)-0833, 2021).", "The remaining notes are on the crystal's structure and ground state.", "r²SCAN puts Cu's and Ag's filled d levels too high, so such a compound's gap is typically 0.6 to 1.1 eV too narrow, and can close."], "caution": "Some of these results are doubtful; see the notes after them.", "values": {"sites": {"Cs": {"Vzz_1e21_V_per_m2": 4.45, "asymmetry": 0.94, "isotope": "133Cs", "quadrupole_coupling_size_MHz": 0.369, "highest_NQR_line_MHz": 0.072}, "Cu": {"Vzz_1e21_V_per_m2": -10.7, "asymmetry": 0.28, "Vzz_axis": "towards a neighbouring S", "isotope": "63Cu", "quadrupole_coupling_size_MHz": 57.1, "highest_NQR_line_MHz": 28.9}, "Be": {"Vzz_1e21_V_per_m2": -0.045, "asymmetry": 0.39, "isotope": "9Be", "quadrupole_coupling_size_MHz": 0.058, "highest_NQR_line_MHz": 0.03}, "S": {"Vzz_1e21_V_per_m2": 3.55, "asymmetry": 0.36, "isotope": "33S", "quadrupole_coupling_size_MHz": 5.96, "highest_NQR_line_MHz": 3.05}}}, "structure": {"cell": {"a": 5.564, "b": 13.441, "c": 6.01}, "sites": [["Cs", "4g", 0, 0.25, 0.2377], ["Cu", "4c", 0, 0, 0], ["Be", "4b", 0.25, 0, 0.5], ["S", "8m", 0, 0.0854, 0.6948]], "relaxed_in": "r²SCAN", "starting_structure": "a calculated one, made by putting other elements into a structure from the Materials Project or the Crystallography Open Database and relaxing it with the learned potential PET-OMat"}, "ground_state": {"method": "r²SCAN", "program": "dft", "energy_above_hull_meV_per_atom": 17, "magnetic_order": "none"}, "notes_on_the_results": {"notes": ["By Löwdin's projections, Cu's d orbitals hold 9.79 electrons, and dxy + dx²−y² − (dxz + dyz)/2 − dz² is +0.15, with z along the axis of Vzz. These counts move charge from anions to cations, so they compare only between sites with like neighbours, and to about 0.03 electron. A positive imbalance makes Vzz more positive, but uneven p orbitals, which aren't counted, often outweigh it.", "Where the asymmetry is near 1, Vzz's sign and axis say little."]}, "run_times": {"this_property": ["r²SCAN single point with electric field gradients (10 atoms, 160 k-points): 9 s on 4 vCPUs (AMD EPYC).", "r²SCAN single point (10 atoms, 160 k-points): 32 s on 4 vCPUs (Intel Xeon).", "Together these used 2.7 vCPU-minutes."]}}